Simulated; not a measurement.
{"formula": "In3GaO6", "space_group": "R-3", "property": "point defect", "of": {"defect": "Ga vacancy", "site": ["Ga", "3a", 0, 0, 0]}, "method": {"name": "HSE06 supercell at one k-point, with the atoms held where r²SCAN left them after a search in PBEsol, and corrected for its size", "program": "VASP 6.6.1, with our DFT code for the band gap and the permittivities, and pydefect 0.10.1 for the correction", "known_error": "This sort of defect wasn't checked systematically, but donors' levels deeper than 0.1 eV were 0.3 eV from measured ones on average, and anion vacancies' 0.5 eV; it binds localised holes less deeply than our study in r²SCAN, by up to 2 eV in the widest gaps."}, "notes": ["At a charge of −1 or above, the vacancy's holes can bond the anions around it in many ways. So further starting structures brought those anions together, or moved one towards the empty site. The most promising new structures, if any, were also relaxed in r²SCAN, and count where it finds them clearly lower. A still lower one isn't ruled out.", "Only the nearest neighbours are listed, so longer bonds may be left out.", "The remaining notes are on the crystal's structure and ground state.", "The gap of an oxide of Zn, Cd, In or tetravalent Sn in r²SCAN is often half the real one."], "caution": "Some of these results are doubtful; see the notes after them.", "values": {"host_band_gap_eV": 3.0, "stable_charges": [2, 1, 0, -3], "further_charges_may_be_stable": true, "transition_levels": [{"charges": "+2/+1", "above_valence_band_eV": 0.51, "below_conduction_band_eV": 2.49}, {"charges": "+1/0", "above_valence_band_eV": 1.52, "below_conduction_band_eV": 1.48}, {"charges": "0/-3", "above_valence_band_eV": 1.89, "below_conduction_band_eV": 1.1}]}, "structure": {"cell": {"a": 8.94, "c": 10.578}, "sites": [["In", "18f", 0.0426, 0.2667, 0.2067], ["Ga", "3a", 0, 0, 0], ["Ga", "3b", 0, 0, 0.5], ["O", "18f", 0.0241, 0.2036, 0.4026], ["O", "18f", 0.0268, 0.185, 0.883]], "relaxed_in": "r²SCAN", "starting_structure": "a calculated one from the Alexandria database"}, "ground_state": {"method": "r²SCAN", "program": "our DFT code", "energy_above_hull_meV_per_atom": 20, "magnetic_order": "none"}, "notes_on_the_results": {"notes": ["Charges from +3 to −3 were calculated, in a supercell of 80 atoms whose images lie 10.6 Å apart. There, at one mean-value k-point, away from Γ, VASP relaxed 48 defect structures with PBEsol, and then, with r²SCAN, the best at each charge that the defect held. A relaxation stops, often at its first step in the second functional, once it is predicted to gain under 4 meV more in the first or 8 meV in the second, and that gain is counted. One that runs out of steps may have up to 50 meV left. The size correction (after Kumagai and Oba) uses a static permittivity of 10.4 to 11.8 by axis. Of two sites it is on the one that is lowest at a charge of −3, by 0.41 eV in PBEsol. Its other charges were started only there, and on another site its levels may differ.", "VASP then ran HSE06 on eight of the defect's structures and on the perfect cell, with the atoms held. Those are the states that were stable in r²SCAN or might become so, and the hybrid hasn't tested any other charge. The valence-band top is the perfect cell's highest level, moved by r²SCAN's step from its k-point to the true top, and the gap of 3.0 eV is HSE06's by our DFT code.", "As the Fermi level rises through the gap, the defect's charge goes from +2 to +1, then 0, then −3. (+2/+1) lies 0.51 eV above the valence-band top and 2.49 eV below the conduction-band bottom. (+1/0) lies 1.52 eV above the valence-band top and 1.48 eV below the conduction-band bottom. (0/−3) lies 1.89 eV above the valence-band top and 1.10 eV below the conduction-band bottom. It takes more than one electron at once (negative U), and there the charge −1 lies 0.94 eV higher and −2 lies 0.07 eV higher.", "Counting from the valence-band top, the study from r²SCAN's energies, in the same gap, has (+2/+1) at 0.72 eV; (+1/0) at 1.47 eV; (0/−2) unsettled at 1.68 eV; (−2/−3) at 2.15 eV. That study's energy at a charge of −2 isn't plain r²SCAN's, whose self-interaction tends to spread a carrier. The trapped hole's energy is taken from its orbital, as calculated in the same structure without that carrier.", "At a charge of −3, its 6 nearest O (at first 1.98 Å away) move about 0.15 Å outwards. At a charge of 0, with one unpaired electron and 89% of the atoms' spin on two O, one O atom nearby moves 1.0 Å, and then has 1 O at 1.35 Å, while one other O atom moves 0.7 Å. At a charge of +1, one O atom nearby moves 1.8 Å, into the empty site, and then has 2 O at 1.48 Å. At a charge of +2, with one unpaired electron and 59% of the atoms' spin on one O, one O atom nearby moves 2.0 Å, into the empty site, and then has 2 O at 1.45 Å.", "At a charge of 0, HSE06 leaves a force of 1.8 eV/Å, net of any in the perfect cell, on an atom, so that state might gain up to some tenths of an eV by relaxing. With self-interaction taken out, the study in r²SCAN traps a hole 2.15 eV from the valence-band top, at a charge of −2. Methods can differ by half an eV or more on such a carrier, even on one structure.", "HSE06 often makes so wide a gap too narrow, by a few tenths of an eV or, in the widest, by over 2 eV, so levels may lie further from one edge or both than is given, and one just inside the true gap may be missed."]}, "run_times": {"this_property": ["Our DFT code, r²SCAN single point (20 atoms, 54 k-points): 14 s on 4 vCPUs (Intel Xeon).", "Our DFT code, HSE06 single point with band energies (20 atoms, 54 k-points, bands at 2 k-points): 84 s on 16 vCPUs (AMD EPYC).", "Our DFT code, r²SCAN single point with band energies (20 atoms, 81 k-points, bands at 4 k-points): 14 s on 4 vCPUs (AMD EPYC).", "Our DFT code, r²SCAN DFPT Γ-point phonons, permittivity and Born charges with their ground state (20 atoms, 54 k-points, further k-points of its own for the field's response): 79 s on 16 vCPUs (AMD EPYC).", "pydefect, finite-size charge corrections, 64 runs: 2 to 5 s each on 4 vCPUs, summing to 2.4 min.", "Its runs, timed or not, include those on the perfect crystal, and the semilocal search for the defect's structures."]}}